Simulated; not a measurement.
{"formula": "LiTlPbCl6", "space_group": "P-31c", "property": "electric field gradients and quadrupole couplings", "method": {"name": "r²SCAN+rVV10", "program": "dft", "known_error": "In our tests on 74 crystals, 83 quadrupole couplings of various elements lay typically 10% from the measured ones, and within 25% four times in five, though small ones can be far off."}, "notes": ["The gradients are for atoms at rest. Vzz is the tensor's principal value of largest size. A coupling is the size of eQVzz/h, for the isotope's tabulated quadrupole moment Q (Stone, IAEA, INDC(NDS)-0833, 2021).", "Spin–orbit coupling is left out, which can move the gradients at and beside Tl and Pb. In our tests it moved some heavy elements' by next to nothing, and Bi's in Bi₂Se₃ by over half.", "We haven't compared a gradient at Tl and Pb with measurement, so the known error doesn't cover it.", "The remaining notes are on the crystal's structure and ground state.", "The gap of a halide in r²SCAN+rVV10 is typically 25 to 35% too narrow, by our tests."], "values": {"sites": {"Li": {"Vzz_1e21_V_per_m2": -0.009, "asymmetry": 0.0, "isotope": "7Li", "quadrupole_coupling_size_MHz": 0.0086, "highest_NQR_line_MHz": 0.0043}, "Tl": {"Vzz_1e21_V_per_m2": 1.18, "asymmetry": 0.0}, "Pb": {"Vzz_1e21_V_per_m2": -0.8, "asymmetry": 0.0}, "Cl": {"Vzz_1e21_V_per_m2": 13.1, "asymmetry": 0.59, "Vzz_axis": "towards a neighbouring Tl", "isotope": "35Cl", "quadrupole_coupling_size_MHz": 25.9, "highest_NQR_line_MHz": 13.7}}}, "structure": {"cell": {"a": 6.596, "c": 12.407}, "sites": [["Li", "2c", "1/3", "2/3", 0.25], ["Tl", "2d", "2/3", "1/3", 0.25], ["Pb", "2b", 0, 0, 0], ["Cl", "12i", 0.0066, 0.3644, 0.1317]], "relaxed_in": "r²SCAN+rVV10", "starting_structure": "a calculated one from the Alexandria database"}, "ground_state": {"method": "r²SCAN+rVV10", "program": "dft", "energy_above_hull_meV_per_atom": 20, "magnetic_order": "none"}, "notes_on_the_results": {"notes": ["By Löwdin's projections, Cl's p orbital along the axis of Vzz holds 1.66 electrons, and the two across it 1.90 each on average. These counts move charge from anions to cations, so they compare only between sites with like neighbours, and to about 0.03 electron. In our tests such counts followed large changes of a gradient, but not always those of about 10%."]}, "run_times": {"this_property": ["r²SCAN+rVV10 single point with electric field gradients (18 atoms, 108 k-points): 5 s on 16 vCPUs (AMD EPYC).", "r²SCAN+rVV10 single point (18 atoms, 108 k-points): 16 s on 16 vCPUs (Intel Xeon).", "Together these used 5.6 vCPU-minutes."]}}